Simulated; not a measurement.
{"formula": "NaYRuH6", "space_group": "F-43m", "property": "doping limits", "method": {"name": "r²SCAN supercells of the charged native defects, at one k-point, corrected for their size, and set against HSE06's band edges", "program": "VASP 6.6.1, with our DFT code for the band edges and the permittivity, and pydefect 0.10.1 for the correction", "known_error": "Where two crystals' limits differed by 0.75 eV or more, the one with the lower value had reached the higher measured carrier density in 26 of 26 p-type pairs, mostly against three oxides, and 36 of 47 n-type ones, and in wide gaps the limits can be too hopeful by 0.7 eV or more."}, "notes": ["A limit is the Fermi level at which the first of these native defects costs nothing, and says nothing of whether a dopant dissolves or is shallow.", "The remaining notes are on the crystal's structure and ground state.", "The gap in r²SCAN is typically 20 to 30% too narrow, by our tests."], "values": {"host_band_gap_eV": 3.95, "p_type_limit_above_valence_band_eV": 2.81, "n_type_limit_below_conduction_band_eV": -0.1, "growth_for_these_limits": "the best for each doping"}, "structure": {"cell": {"a": 6.994}, "sites": [["Na", "4a", 0, 0, 0], ["Y", "4b", 0.5, 0.5, 0.5], ["Ru", "4c", 0.25, 0.25, 0.25], ["H", "24g", 0.0075, 0.25, 0.25]], "relaxed_in": "r²SCAN", "starting_structure": "a calculated one, made by putting other elements into a structure from the Materials Project or the Crystallography Open Database and relaxing it with the learned potential PET-OMat"}, "ground_state": {"method": "r²SCAN", "program": "our DFT code", "energy_above_hull_meV_per_atom": 0, "magnetic_order": "none"}, "notes_on_the_results": {"notes": ["The limits are from vacancies of Na, Y, Ru and H; interstitial Na, Y, Ru and H; the antisites Na on H, Y on H, Y on Na, Y on Ru, Ru on H, Ru on Na, H on Y, H on Ru, Na on Y, Na on Ru and Ru on Y. Net charges are in brackets, with any spin. With its electrons paired, each is taken at its usual charges, or, if it has none, at growing charges of both signs, up to one that is too great for it, and beyond 4 only as far as its ions' full charges lead. Unpaired electrons are tried where one of those states has a level for them. A listed state needn't be the defect's stable one anywhere in the gap, and at a high charge may include carriers that the host traps beside it. The supercell has 72 atoms, and its images lie 9.9 Å apart. There, at one mean-value k-point, away from Γ, VASP relaxed 64 defect structures with PBEsol, and then, with r²SCAN, each defect's best at each charge that it held. A relaxation stops, often at its first step in the second functional, once it is predicted to gain under 4 meV more in the first or 8 meV in the second, and that gain is counted. One that runs out of steps may have up to 50 meV left. The size correction (after Kumagai and Oba) uses a static permittivity of 11.8.", "Aligned by the mean electrostatic potential, HSE06's valence-band top lies 0.69 eV below r²SCAN's, and its conduction-band bottom 0.35 eV above r²SCAN's, whose gap is 2.90 eV with the supercell's settings. In compounds of Ru, HSE06's gap may err either way, and the limits with it, which we haven't checked. The chemical potentials are bounded by the crystal's competing phases, calculated in our DFT code with r²SCAN at 0 K, and by H₂ at 1000 K and 1 bar, with free energies from CODATA and the NIST-JANAF tables. Any lower form of its own formula is ignored.", "p-type limit: 2.81 eV, counted from the valence-band top into the gap. With the Fermi level there, Y on Na (2+) costs nothing. This is in the growth that favours p-type doping most, with chemical potentials, counted from the elements at 0 K, of 0.00 eV for Na, −1.10 eV for Y, 0.00 eV for Ru and −0.71 eV for H, in equilibrium with H₂ gas at 1000 K and 1 bar, elemental Na and elemental Ru.", "In that growth, with the Fermi level at the valence-band top, the formation energies, in the order in which the donors would pin it, are −5.62 eV for Y on Na (2+), −6.47 eV for interstitial Y (3+), −1.94 eV for Y on Na (+, spin 1/2), −3.51 eV for interstitial Ru (2+), −3.08 eV for interstitial Y (2+, spin 1/2), −1.53 eV for interstitial Na (+), −2.67 eV for Ru on H (2+, spin 1/2), −1.27 eV for Ru on H (+), −3.75 eV for interstitial Ru (3+, spin 1/2), −3.59 eV for Y on H (3+, spin 1/2), −2.30 eV for Na on H (2+), −3.29 eV for Ru on H (3+), −1.02 eV for Na on H (+, spin 1/2), −1.01 eV for the H vacancy (+), −1.99 eV for Y on H (2+), −0.98 eV for interstitial Ru (+, spin 1/2), −3.90 eV for Y on H (4+), −3.69 eV for Ru on H (4+, spin 1/2), −2.68 eV for Na on H (3+, spin 1/2), −0.85 eV for interstitial H (+), −3.73 eV for Y on H (5+, spin 1/2), −2.82 eV for Na on H (4+), 0.78 eV for Ru on Na (2+, spin 1/2), 1.05 eV for Y on H (+, spin 1/2), 1.91 eV for Ru on Na (+) and 3.16 eV for Y on Ru (+). Where a defect costs more at a greater charge, by these energies it never takes that charge with the Fermi level in the gap. Y on Na (2+) has 12 H at 2.43 Å and 4 Ru at 2.95 Å, where Na had 12 H at 2.47 Å and 4 Ru at 3.03 Å.", "n-type limit: −0.10 eV, counted from the conduction-band bottom into the gap, and so inside the band. Only with the Fermi level there would Na on Y (2−) cost nothing. In a gap this wide, the error in that edge leaves it open whether n-type doping is hindered. This is in the growth that favours n-type doping most, with chemical potentials, counted from the elements at 0 K, of −0.12 eV for Na, −0.98 eV for Y, 0.00 eV for Ru and −0.71 eV for H, in equilibrium with H₂ gas at 1000 K and 1 bar, elemental Ru and solid YH₂ from the Materials Project.", "In that growth, with the Fermi level at the conduction-band bottom, the formation energies, in the order in which the acceptors would pin it, are 0.20 eV for Na on Y (2−), 0.14 eV for the H vacancy (−), 0.53 eV for the Na vacancy (−), 2.13 eV for Ru on H (3−), 2.14 eV for the Y vacancy (3−), 1.58 eV for Ru on H (2−, spin 1/2), 2.33 eV for the Ru vacancy (2−), 1.45 eV for Ru on H (−, spin 1), 3.29 eV for H on Y (2−), 1.76 eV for interstitial H (−), 3.78 eV for the Y vacancy (2−, spin 1/2), 2.42 eV for Na on Y (−, spin 1/2), 5.14 eV for Ru on Y (2−, spin 1/2), 6.02 eV for Y on H (2−), 3.68 eV for Na on Ru (−), 4.02 eV for H on Ru (−), 5.08 eV for Y on H (−, spin 1/2), 5.31 eV for H on Y (−, spin 1/2), 5.56 eV for the Ru vacancy (−, spin 1/2) and 5.57 eV for Ru on Y (−). Where a defect costs more at a greater charge, by these energies it never takes that charge with the Fermi level in the gap. Na on Y (2−) has 12 H at 2.57 Å, where Y had 12 H at 2.47 Å.", "Na on H (2−), Na on H (−), Y on H (4−) and Y on H (3−) are left out, since each doesn't hold that charge here, and gives electrons to the conduction band or to distant atoms. Whether a defect holds a charge was tested only in PBEsol or r²SCAN, so a state that is left out might be held with the Fermi level between r²SCAN's band edge and HSE06's. The n-type limit lies beyond r²SCAN's own band edge, so such a state could pin the Fermi level sooner. A hole or an electron in a wide orbital that is made of a band's own states is taken to move with that band's edge from r²SCAN to HSE06. The formation energies above include that change, which is 0.35 eV for interstitial Y (2+, spin 1/2), 0.35 eV for Y on Na (+, spin 1/2), 0.69 eV for the Ru vacancy (−, spin 1/2), 0.71 eV for Y on H (2−) and 0.35 eV for Y on H (−, spin 1/2)."]}, "run_times": {"this_property": ["Our DFT code, r²SCAN single point (9 atoms, 5×5×5 k-mesh): 5 s on 4 vCPUs (Intel Xeon).", "Our DFT code, HSE06 single point with band energies (9 atoms, 5×5×5 k-mesh, bands at 3 k-points): 11 s on 16 vCPUs (Intel Xeon).", "Our DFT code, r²SCAN single point with band energies (9 atoms, 6×6×6 k-mesh, bands at 4 k-points): 8 s on 4 vCPUs (Intel Xeon).", "Our DFT code, r²SCAN DFPT Γ-point phonons, permittivity and Born charges with their ground state (9 atoms, 6×6×6 k-mesh, further k-points of its own for the field's response): 20 s on 16 vCPUs (Intel Xeon).", "pydefect, finite-size charge corrections, 112 runs: 1 to 3 s each on 4 vCPUs, summing to 4.0 min.", "Its runs, timed or not, include those on the perfect crystal, and any on an element, but not those behind its hull of competing phases."]}}